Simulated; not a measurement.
{"formula": "Ba4CuAg3", "space_group": "Pmm2", "property": "Bader charges", "method": {"name": "r²SCAN, with Bader's analysis of the density", "program": "our DFT code", "known_error": "In our tests on over 100 crystals, our DFT code's and VASP's mean charges of an element differed by 0.01 e in the median, and by about 0.3 e at most, in perchlorates, where our DFT code's match a calculation with all the electrons."}, "notes": ["A Bader charge is not an oxidation state: in a salt it's usually smaller, and in an alloy it also counts how the atoms share the space.", "Our own script averages the atoms' charges, and gives any maximum of the density on a bond between two like atoms of a non-metal or metalloid to those atoms.", "Electrons between the atoms, as in an electride, count as an atom's unless the density has a maximum there."], "structure": {"cell": {"a": 4.672, "b": 4.855, "c": 12.524}, "sites": [["Ba", "1a", 0, 0, 0], ["Ba", "1b", 0, 0.5, 0.2812], ["Ba", "1c", 0.5, 0, 0.5096], ["Ba", "1d", 0.5, 0.5, 0.7787], ["Cu", "1a", 0, 0, 0.6986], ["Ag", "1b", 0, 0.5, 0.5861], ["Ag", "1c", 0.5, 0, 0.2072], ["Ag", "1d", 0.5, 0.5, 0.075]], "relaxed_in": "r²SCAN", "starting_structure": "a calculated one from the Alexandria database"}, "values": {"mean_charges_e": {"Ba": 1.08, "Cu": -0.99, "Ag": -1.11}, "mean_basin_volumes_Å3": {"Ba": 34.2, "Cu": 33.3, "Ag": 38.0}}, "ground_state": {"method": "r²SCAN", "program": "our DFT code", "energy_above_hull_meV_per_atom": 29, "magnetic_order": "none"}, "run_times": {"this_property": ["Our DFT code, r²SCAN single point with Bader charges (8 atoms, 336 k-points): 64 s on 4 vCPUs (AMD EPYC)."]}}